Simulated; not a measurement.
{"material": "anatase TiO₂ with 1 Lu for Ti and 1 F for O in 16 formula units, in the lowest arrangement found, stress-free", "wanted": "its permittivity, soft modes and gap, as a capacitor's dielectric", "series": ["anatase TiO₂ with 1 M for Ti and 1 F for O in 16 formula units, in the lowest arrangement found, stress-free: M changes", "anatase TiO₂ with n times 1 Lu for Ti and 1 F for O, in the lowest arrangement found, stress-free: the share changes", "anatase TiO₂ with 1 Lu for Ti in 16 formula units, made neutral, in the lowest arrangement found, stress-free: what makes it neutral changes"], "method": "Plane-wave PAW DFT in VASP 6.6.1 (a patched build, r10), at 0 K and without spin, in a neutral periodic cell, Ti₁₅LuO₃₁F. It has a cutoff of 600 eV, mostly the GW potentials, a correction for Pulay stress, and 4 k-points, moved a quarter of a step off Γ. The 4f shell of Lu is held in the core. The learned potential PET-MAD relaxed all 9 distinct arrangements of the added and missing atoms. It then searched for distortions from 196 shaken starts, and PBEsol relaxed its lowest 2 minima and went on from the lowest. The arrangements had two searches, of which the second and longer favoured symmetric ones, and replaced the first only if PBEsol put it 3 meV per formula unit lower. Each functional relaxed the atoms and the lattice itself, and went on downhill wherever a vibration at Γ was unstable, alone or with a strain, whose stiffness was taken from the learned potential. So only distortions with this cell's period were tried. Force constants are by central differences: along all 141 directions in PBEsol, and along the soft and polar ones (22 in r²SCAN+rVV10 and 23 in the LDA) in the others, with PBEsol's between the rest. Optical permittivities and Born charges are by perturbation theory, which VASP doesn't have for meta-GGAs. So each permittivity that is labelled r²SCAN+rVV10 has that functional's structure and forces, but PBEsol's optical part and Born charges on that structure. For fields of 1 MV/cm, the atoms are relaxed at fixed strain under the field's forces on their zero-field Born charges, with the symmetry that the field leaves. Gaps are on a finer mesh through Γ. A hybrid's is for the r²SCAN+rVV10 structure, as PBEsol's gap there plus the hybrid's change from it on a coarse mesh. The dielectric-dependent hybrid is PBE0 with its share of exact exchange set to 1 over PBEsol's mean optical permittivity there.", "definitions": "Permittivities are relative and at fixed strain, for one domain with classical ions at 0 K, and have no part from moving walls, hopping defects or carriers. a, b and c are the conventional axes of the ideal anatase structure, as this cell deforms them. Where it shears them, values along a, b and c are along the three perpendicular directions that lie nearest to them. A mean is a third of the trace. A numerical range is for every force constant being 0.1 eV/Å² stiffer or softer, and a permittivity is given as over a value where a direction that carries a dipole is too flat to resolve. The permittivity between two fields is the change in electric displacement over the change in field, each applied to the relaxed cell. An axis's soft mode is the lowest transverse vibration that gives at least a tenth of the ions' permittivity along it, or else the one that gives most. Where several give about a tenth, a slight change in the forces can change which that is. A negative frequency is an imaginary one. A polar distortion is one that allows a polarisation which the ions on their ideal sites wouldn't, and may be only a dopant's off-centring. Shifts are from the nearest ideal sites, less the anions' mean shift. Their polarisation has no part from the electrons, and includes that of the atoms that move around a dopant or vacancy, which isn't ferroelectricity. Space groups hold within 0.012 Å, and coordinations are Hoppe's effective ones. A cell's framework is the bonds of the cations on Ti's sites, up to 1.3 times each one's mean length. The cell counts as its phase while it keeps most of the ideal framework's bonds, gains few others, and keeps roughly its shape, so it may be tilted, distorted, or rebuilt around a dopant.", "known_errors": ["Against measurements, where the first method is judged by marks that were set beforehand. In these checks alone, a cell with any polar distortion counts as having a 1/ε of 0, since none of the measured crystals is ferroelectric.", "1/ε of rutile, anatase, SnO₂ and GeO₂ at room temperature, in r²SCAN+rVV10, PBEsol and the LDA: 7 values are off by a mean 27%, 31% and 21%, or with signs −23%, −31% and −19% (mark 20%). That misses.", "1/ε of rutile, titanates and BaZrO₃ under 50 K, in r²SCAN+rVV10, PBEsol and the LDA: 6 values are off by a mean 32%, 49% and 31%, or with signs −27%, −49% and −2.7% (mark 20%). That misses.", "1/ε between undoped oxides or their axes, in r²SCAN+rVV10, PBEsol and the LDA: 20 changes are off by 23%, 24% and 26% of their mean size (mark 50%); the sign is right in 20, 20 and 20 of 20 (mark 80%). That passes. Scored again afterwards, with each polar cell's own permittivity: 20 changes are off by 24%, 26% and 26% of their mean size; the sign is right in 20, 19 and 20 of 20.", "1/ε with doping or alloying, in rutile, perovskites and MgO, where Al in rutile has only a sign, in r²SCAN+rVV10, PBEsol and the LDA: 7 changes are off by 132%, 122% and 136% of their mean size (mark 50%); the sign is right in 8, 5 and 7 of 10 (mark 80%). That misses. Scored again afterwards, with each polar cell's own permittivity: 7 changes are off by 62%, 72% and 63% of their mean size; the sign is right in 8, 6 and 7 of 10.", "SrTiO₃'s permittivity between ±1 MV/cm at room temperature, from a fit that is probably extrapolated, and which of two directions in rutile a field lowers more, in r²SCAN+rVV10, PBEsol and the LDA: 1 value is off by 39%, 54% and 17%, or with signs 39%, 54% and 17% (mark 30%); the sign is right in 1, 1 and 1 of 1 (mark 100%). That misses.", "Undoped oxides' soft modes at room temperature, in r²SCAN+rVV10, PBEsol and the LDA: 11 values are off by a mean 17%, 27% and 15%, or with signs −14%, −27% and −9% (mark 15%). That misses.", "Undoped oxides' lattice constants at room temperature, in r²SCAN+rVV10, PBEsol and the LDA: 12 values are off by a mean 0.2%, 0.3% and 1.2%, or with signs −0.2%, −0.3% and −1.2% (mark 0.5%). That passes.", "Undoped oxides' optical permittivity, which for the first method is PBEsol's on its structure, in r²SCAN+rVV10, PBEsol and the LDA: 7 values are off by a mean 15%, 16% and 15%, or with signs 15%, 16% and 15% (mark 10%). That misses.", "Undoped oxides' gaps, mostly optical ones, in HSE06, the dielectric-dependent hybrid, r²SCAN+rVV10, PBEsol and the LDA: 18 values are off by a mean 8%, 6%, 29%, 42% and 40%, or with signs −2.6%, 3.0%, −29%, −42% and −40% (mark 10%); 11 changes are off by 38%, 20%, 38%, 48% and 43% of their mean size (mark 50%); the sign is right in 10, 11, 10, 9 and 10 of 11 (mark 80%). That passes.", "A ferroelectric cell's permittivity is that of one frozen domain. So a dopant or strain that makes it more polar can lower it here, and yet raise it at room temperature, by bringing the Curie point nearer. No such permittivity has a check against measurements.", "A finer k-mesh moved a soft mode's force constant by up to 0.1 eV/Å² in rutile, anatase and SrTiO₃, which is about 3% of a permittivity of 100, and 30% of one of 1,000. Equivalent axes can differ by as much. Four cases were repeated whole on finer meshes, which moved their gaps by under 1%.", "In the first 63 repeats in Quantum ESPRESSO, with other potentials, PBEsol's 1/ε differed by a median 3%. Soft crystals differed more: KTaO₃'s permittivity was about 330 here and 2,500 there, and BaO's 109 and 75.", "A doped cell is one arrangement, and not an average over them. So the arrangement, and the cell's shape, can decide the sign of a change, and of a trend with the share.", "The learned potential slightly favours polar forms. Of the first 135 cells that were searched again from another seed, two ended lower, by 1 and 4 meV per formula unit. "], "doubts": ["Some of these results are doubtful; see the notes after them."], "static_permittivity_along_a_b_c": {"r²SCAN+rVV10": [50.7, 110, 25.9], "PBEsol": [55.2, 83.9, 27.7], "LDA": [46.4, 92.4, 25.1]}, "mean_static_permittivity": {"r²SCAN+rVV10": 62.2, "PBEsol": 55.6, "LDA": 54.6}, "optical_permittivity_along_a_b_c": {"PBEsol on the r²SCAN+rVV10 structure": [6.32, 6.53, 5.94], "PBEsol": [6.3, 6.51, 5.94], "LDA": [6.35, 6.58, 5.96]}, "along b (the most polarisable axis in PBEsol)": {"static_permittivity's_numerical_range": {"r²SCAN+rVV10": [98.2, 132], "PBEsol": [80.5, 88.0], "LDA": [84.9, 104]}, "permittivity_between_fields_of_±1_MV_per_cm": {"r²SCAN+rVV10": 80.1, "PBEsol": 88.8, "LDA": 69.4}, "polarisation_gained_in_each_field_uC_per_cm2": {"r²SCAN+rVV10": [7.97, 6.04], "PBEsol": [9.48, 6.06], "LDA": [6.05, 6.05]}, "energy_stored_in_each_field_J_per_cm3": {"r²SCAN+rVV10": [2.91, 2.79], "PBEsol": [3.05, 2.9], "LDA": [2.76, 2.76]}}, "soft_mode_along_a_b_c_per_cm": {"r²SCAN+rVV10": [247, 42, 315], "PBEsol": [236, 90, 303], "LDA": [247, 46, 327]}, "its_share_of_the_ions'_permittivity": {"r²SCAN+rVV10": [0.6, 0.33, 0.38], "PBEsol": [0.6, 0.18, 0.34], "LDA": [0.5, 0.26, 0.34]}, "the_cell's_lowest_and_highest_optical_vibration_per_cm": {"PBEsol": [55, 828]}, "gap_eV": {"r²SCAN+rVV10": 2.56, "PBEsol": 2.17, "LDA": 2.14, "HSE06": 3.72, "dielectric-dependent hybrid": 3.62}, "dielectric-dependent_hybrid's_share_of_exact_exchange": 0.16, "space_group": {"r²SCAN+rVV10": "Pm, with a polar distortion", "PBEsol": "Pm, with a polar distortion", "LDA": "Pmm2, whose arrangement is itself polar"}, "a_b_c_A": {"r²SCAN+rVV10": [3.783, 3.797, 9.693], "PBEsol": [3.778, 3.793, 9.717], "LDA": [3.75, 3.764, 9.622]}, "angles_deg": {"r²SCAN+rVV10": [90.0, 90.0, 90.0], "PBEsol": [89.9, 90.0, 90.0], "LDA": [90.0, 90.0, 90.0]}, "volume_per_formula_unit_A3": {"r²SCAN+rVV10": 34.8, "PBEsol": 34.81, "LDA": 33.95}, "mean_polar_shift_of_Ti_along_a_b_c_A": {"r²SCAN+rVV10": [0.0, -0.003, 0.017], "PBEsol": [0.0, -0.005, 0.018], "LDA": [0.0, 0.0, 0.017]}, "polarisation_of_the_ions'_shifts_by_formal_charges_uC_per_cm2": {"r²SCAN+rVV10": 1.8, "PBEsol": 1.9, "LDA": 1.7}, "what_explains_them_in_r²SCAN+rVV10": {"by_element": {"Ti": {"mean_bond_A": 1.942, "shortest_bond_A": 1.848, "coordination": 5.9, "largest_shift_A": 0.15, "mean_PBEsol_born_charge_along_a_b_c_e": [6.3, 6.46, 5.6]}, "Lu": {"mean_bond_A": 2.139, "shortest_bond_A": 2.071, "coordination": 5.9, "largest_shift_A": 0.0, "mean_PBEsol_born_charge_along_a_b_c_e": [3.7, 4.44, 4.13]}, "O": {"largest_shift_A": 0.3, "mean_PBEsol_born_charge_along_a_b_c_e": [-3.06, -3.24, -2.81]}, "F": {"largest_shift_A": 0.46, "mean_PBEsol_born_charge_along_a_b_c_e": [-3.36, -0.85, -1.05]}}, "framework's_bonds": {"ideal": 96, "lost": 1, "new": 0}, "valence_edge": {"over_the_mean_potential_at_the_oxygen_cores_eV": 122.28, "elements'_shares": {"O": 0.96}}, "conduction_edge": {"over_the_mean_potential_at_the_oxygen_cores_eV": 124.84, "elements'_shares": {"Ti": 0.97}}}, "changes": {"from": "anatase TiO₂, stress-free", "1000 over the mean static permittivity": {"r²SCAN+rVV10": -4.9, "PBEsol": -1.3, "LDA": -4.1, "methods_agree_on_the_sign": "yes"}, "the permittivity between fields of ±1 MV/cm along the most polarisable axis": {"r²SCAN+rVV10": 22.8, "PBEsol": 26.2, "LDA": 16.3, "methods_agree_on_the_sign": "yes"}, "the gap, in eV": {"r²SCAN+rVV10": 0.01, "PBEsol": 0.03, "LDA": 0.03, "HSE06": 0.03, "dielectric-dependent hybrid": 0.12, "methods_agree_on_the_sign": "too close to tell"}}, "r²SCAN+rVV10_structure": {"cell_A": [[7.566, 0.0, 0.0], [0.0, 7.593, 0.003], [0.0, 0.004, 9.693]], "fractional_positions": {"Ti": "0.9999 0.0044 0.0000; 0.2500 0.2501 0.5010; 0.9991 0.2502 0.2520; 0.2500 0.0046 0.7543; 0.9999 0.4972 0.9999; 0.2500 0.7501 0.5141; 0.9895 0.7502 0.2358; 0.2500 0.4951 0.7542; 0.5001 0.0044 0.0000; 0.7500 0.2498 0.5070; 0.5009 0.2502 0.2520; 0.7500 0.9969 0.7564; 0.5001 0.4972 0.9999; 0.5105 0.7502 0.2358; 0.7500 0.4954 0.7561", "Lu": "0.7500 0.7499 0.4994", "O": "0.0010 0.0013 0.2055; 0.2500 0.2500 0.7105; 0.0007 0.2501 0.4572; 0.2500 0.0003 0.9592; 0.2500 0.0022 0.5485; 0.0038 0.2504 0.0448; 0.2500 0.2503 0.2961; 0.0019 0.0017 0.7968; 0.0007 0.4992 0.2055; 0.2500 0.7500 0.7087; 0.0261 0.7502 0.4345; 0.2500 0.5005 0.9590; 0.2500 0.4980 0.5485; 0.9960 0.7503 0.0368; 0.0019 0.4983 0.7967; 0.4990 0.0013 0.2055; 0.7500 0.2498 0.7200; 0.4993 0.2501 0.4572; 0.7500 0.0068 0.9626; 0.7500 0.0127 0.5566; 0.4962 0.2504 0.0448; 0.7500 0.2499 0.2961; 0.4981 0.0017 0.7968; 0.4993 0.4992 0.2055; 0.7500 0.7500 0.7250; 0.4739 0.7502 0.4345; 0.7500 0.4932 0.9624; 0.7500 0.4869 0.5562; 0.5040 0.7503 0.0368; 0.7500 0.7503 0.2729; 0.4981 0.4983 0.7967", "F": "0.2500 0.7500 0.2435"}}, "notes_on_the_results": {"doubts": ["The cell has a polar distortion in r²SCAN+rVV10 and PBEsol but not in the LDA, so their static permittivities may lie on opposite sides of a polar instability.", "In PBEsol a field of 1 MV/cm seems to switch the cell to another polarisation or form, which may even lie slightly lower, so the permittivity between the fields includes that jump, and may not be reversible.", "In r²SCAN+rVV10, PBEsol and the LDA the cell is polar, so its permittivity may be a frozen ferroelectric's, and far from that at room temperature."]}, "run_times": ["a search with the learned potential PET-MAD (48 atoms): 167 s on 16 vCPUs (Intel Xeon).", "a search with the learned potential PET-MAD (48 atoms): 332 s on 32 vCPUs (AMD EPYC).", "PBEsol relaxation in VASP, 3 runs (48 atoms): 304 to 340 s each on 32 vCPUs (AMD EPYC).", "PBEsol forces on displaced atoms in VASP, 7 runs (48 atoms): 1,204 to 4,765 s each on 32 vCPUs (AMD EPYC, Intel Xeon).", "r²SCAN+rVV10 relaxation in VASP, 2 runs (48 atoms): 1,319 to 1,626 s each on 32 vCPUs (AMD EPYC, Intel Xeon).", "PBEsol permittivity and Born charges by perturbation theory in VASP, 2 runs (48 atoms): 2,705 to 2,879 s each on 32 vCPUs (Intel Xeon).", "r²SCAN+rVV10 forces on displaced atoms in VASP, 4 runs (48 atoms): 908 to 1,928 s each on 32 vCPUs (AMD EPYC, Intel Xeon).", "r²SCAN+rVV10 relaxation under constant forces in VASP, 5 runs (48 atoms): 958 to 1,524 s each on 32 vCPUs (AMD EPYC).", "r²SCAN+rVV10 levels on a fine mesh in VASP (48 atoms): 1,532 s on 32 vCPUs (Intel Xeon).", "PBEsol relaxation under constant forces in VASP, 2 runs (48 atoms): 519 to 620 s each on 32 vCPUs (AMD EPYC).", "PBEsol levels on a fine mesh in VASP, 2 runs (48 atoms): 1,015 to 1,134 s each on 32 vCPUs (AMD EPYC).", "LDA relaxation in VASP (48 atoms): 641 s on 32 vCPUs (AMD EPYC).", "LDA forces on displaced atoms in VASP, 2 runs (48 atoms): 349 to 1,643 s each on 32 vCPUs (AMD EPYC).", "LDA permittivity and Born charges by perturbation theory in VASP (48 atoms): 1,607 s on 32 vCPUs (AMD EPYC).", "LDA relaxation under constant forces in VASP (48 atoms): 396 s on 32 vCPUs (AMD EPYC).", "LDA levels on a fine mesh in VASP (48 atoms): 780 s on 32 vCPUs (AMD EPYC).", "HSE06 single point in VASP (48 atoms): 1,797 s on 32 vCPUs (AMD EPYC).", "dielectric-dependent hybrid single point in VASP (48 atoms): 1,337 s on 32 vCPUs (Intel Xeon)."]}